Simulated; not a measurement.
{"formula": "La5Si2P2", "space_group": "Cmce", "property": "electric field gradients and quadrupole couplings", "method": {"name": "r²SCAN+rVV10", "program": "dft", "known_error": "In our tests on 74 crystals, none a known magnet or with a U, 83 quadrupole couplings lay typically 10% from the measured ones, but small ones can be far off, and in four salts with nearly degenerate d orbitals Fe's Mössbauer splittings were mostly 1.6 to 3 times too large."}, "notes": ["The gradients are for atoms at rest. Vzz is the tensor's principal value of largest size. A coupling is the size of eQVzz/h, for the isotope's tabulated quadrupole moment Q (Stone, IAEA, INDC(NDS)-0833, 2021). A site's number counts its element's sites in the structure's order.", "The gradients are those of the magnetic state, whose order, uneven filling of the orbitals or slight distortion can give a site a gradient or an asymmetry that the structure's symmetry forbids. Where it makes a site's atoms differ, the largest is given. An NQR line leaves out the hyperfine field of that order, which would split it."], "caution": "Some of these results are doubtful; see the notes after them.", "values": {"sites": {"La1": {"Vzz_1e21_V_per_m2": 2.77, "asymmetry": 0.77, "Vzz_axis": "at 90° to its shortest bond (to P)", "isotope": "139La", "quadrupole_coupling_size_MHz": 13.8, "highest_NQR_line_MHz": 2.77}, "La2": {"Vzz_1e21_V_per_m2": 12.0, "asymmetry": 0.39, "Vzz_axis": "at 74° to its shortest bond (to P)", "isotope": "139La", "quadrupole_coupling_size_MHz": 59.6, "highest_NQR_line_MHz": 12.6}, "Si": {"Vzz_1e21_V_per_m2": 2.98, "asymmetry": 0.18}, "P": {"Vzz_1e21_V_per_m2": -1.59, "asymmetry": 0.77}}}, "structure": {"cell": {"a": 15.098, "b": 7.925, "c": 8.039}, "sites": [["La", "4a", 0, 0, 0], ["La", "16g", 0.1428, 0.1762, 0.3305], ["Si", "8f", 0, 0.1107, 0.6109], ["P", "8d", 0.2, 0, 0]], "relaxed_in": "r²SCAN+rVV10", "starting_structure": "a calculated one from the Alexandria database"}, "ground_state": {"method": "r²SCAN+rVV10", "program": "dft", "energy_above_hull_meV_per_atom": 14, "magnetic_order": "ferromagnetic", "kind_of_order_is_decided_in_this_method": false}, "notes_on_the_results": {"notes": ["At Si and P, a coarser mesh of k-points may change the gradient by up to a quarter, or by 0.04 × 10²¹ V/m² where it is small.", "The remaining notes are on the crystal's structure and ground state.", "The magnetic order is undecided, since the lowest states are too close to rank with confidence. DFT often gives a metal weak moments that the real one lacks, so this one's may not be real."]}, "run_times": {"this_property": ["r²SCAN+rVV10 single point with electric field gradients, 2 runs (18 atoms, spin-polarised): 85 s (200 k-points) and 91 s (448 k-points) on 16 vCPUs (AMD EPYC)."]}}